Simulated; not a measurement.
{"guest": "Al", "face": "C54-TiSi₂(131)", "about": "Al in place of Ti, from the face inwards. That bears on whether it gathers at the face of a growing film of TiSi2, or is buried in it. The face was cut from the crystal with a = 4.81, b = 8.27, c = 8.54 Å, with Si and Ti outermost.", "method": "Plane-wave PAW DFT in VASP 6.6.1, with its usual datasets at 450 eV. rev-vdW-DF2 made the structures, from the proposals of the learned potential PET-MAD. RPBE, BEEF-vdW and r²SCAN+rVV10 are single points on those, with all lengths scaled to each one's own lattice. The face is an ideal one, in a small cell with no other defect, and energies are electronic unless they say otherwise. The slab is Ti20Si40, 9.8 Å thick with its lowest 18 atoms held, in a cell of 0.74 nm² by 23.3 Å. Its k-mesh is 3×2 shifted for structures and 4×4 shifted for energies, which are extrapolated from a Gaussian smearing of 0.2 eV, and have a dipole correction. The slab's runs have no spin, and each state was tested for a magnet from one start in rev-vdW-DF2. Against rev-vdW-DF2's, lengths are +0.7% in RPBE, -0.1% in BEEF-vdW, -0.4% in r²SCAN+rVV10. The guest is counted from solid Al, and the atom that it replaces from solid Ti, which needn't be in equilibrium with this compound.", "search": "One Ti atom was replaced in each of 4 of its planes. At each site, PET-MAD relaxed 32 starts up to 1.5 Å off the site, and DFT the lowest one or two that stayed within 2.4 Å of it and left the other atoms on theirs. Any structure in which whole planes of the film had slid was set aside, even if lower, since these values are for the unfaulted film. The guest may be lower between the atoms, on top of the face, or where a neighbour has filled the site, none of which is sought here, and nor is any barrier.", "known_errors": ["Our check against measurements, mostly quoted ones, had only lone atoms in pure metals, with no halogen and only two on a lattice site. It added the interstitials' zero-point energies. For the deepest H's energy against the enthalpy of solution in the bulk, in 14 cases (H), rev-vdW-DF2 was off by a mean 0.11 eV (24% of their mean size), and by 21% in the changes between them, which met our mark. The first figure is 42% in RPBE, 52% in BEEF-vdW and 23% in r²SCAN+rVV10. For the face's state against the deepest, beside the enthalpy of segregation, in 15 cases (C, S, Si and H), rev-vdW-DF2 was off by a mean 0.29 eV (23% of their mean size), and by 56% in the changes between them, which missed our mark. The first figure is 25% in RPBE, 25% in BEEF-vdW and 30% in r²SCAN+rVV10. Those on a lattice site were off by 0.70 eV (50%) and 0.75 eV (79%), against measurements that we had marked beforehand as weak.", "In random samples, the differences between a case's states and tops moved by a mean 0.01 eV (1% of their mean size) and at most 0.10 eV, in 174 cases, with two more k-points each way in rev-vdW-DF2. Lone atoms' formation energies then moved by a mean 0.01 eV (1% of their mean size) and at most 0.14 eV, in 171 cases. The Bader charges' grid wasn't tested.", "Our DFT code, a second code with its own datasets, differed on the energies between states and tops by a mean 0.02 eV (1% of their mean size) and at most 0.14 eV, in 122 cases, and in r²SCAN+rVV10 by a mean 0.02 eV (1% of their mean size) and at most 0.15 eV, in 122 cases. It didn't repeat the formation energies.", "On lattice sites, a larger slab moved those differences in rev-vdW-DF2 by a mean 0.11 eV (13% of their mean size) and at most 0.53 eV, in 18 cases, and the formation energies by a mean 0.09 eV (5% of their mean size) and at most 0.59 eV, in 20 cases.", "Between the atoms, a larger slab moved those differences in rev-vdW-DF2 by a mean 0.08 eV (4% of their mean size) and at most 0.37 eV, in 9 cases, and the formation energies by a mean 0.05 eV (4% of their mean size) and at most 0.20 eV, in 9 cases.", "With three times the starts, on the same potential, 1 of 119 states and 1 of 15 tops were new or over 0.05 eV lower."], "sites": [{"site_under_the_outermost_atoms_Å": 0.0, "the_guest_lies": "in the site", "formation_energy_eV": {"rev-vdW-DF2": 0.81, "RPBE": 0.88, "BEEF-vdW": 0.9, "r²SCAN+rVV10": 0.94, "range": "0.13 eV, 15% of their mean size", "signs": "agree"}, "energy_over_that_at_4.6_Å_eV": {"rev-vdW-DF2": -1.87, "RPBE": -1.7, "BEEF-vdW": -1.76, "r²SCAN+rVV10": -1.9, "range": "0.20 eV, 11% of their mean size", "signs": "agree"}, "in_rev-vdW-DF2": {"move_off_the_site_Å": 0.25, "height_over_the_clean_face's_outermost_atoms_Å": -0.29, "nearest_neighbours_Å": {"Si": [2.57, 2.58, 2.65, 2.66, 2.7, 2.91, 2.94], "Ti": [2.93, 3.02]}, "bader_charge_e": 1.24, "largest_move_of_a_film_atom_Å": 0.22, "it_and_its_neighbours_Å": "Al 0.00 0.00 -0.29; Si 0.70 2.45 -0.64; Si -1.49 -2.08 -0.59; Si 1.57 0.56 -2.35; Si -1.40 0.61 -2.46; Si 1.62 -2.16 -0.45; Si 2.89 0.02 0.00; Ti 0.10 -1.47 -2.82; Si -2.91 0.08 0.13; Ti -1.94 2.31 -0.59"}}, {"site_under_the_outermost_atoms_Å": 0.6, "the_guest_lies": "in the site", "formation_energy_eV": {"rev-vdW-DF2": 2.0, "RPBE": 1.99, "BEEF-vdW": 2.01, "r²SCAN+rVV10": 2.19, "range": "0.20 eV, 10% of their mean size", "signs": "agree"}, "energy_over_that_at_4.6_Å_eV": {"rev-vdW-DF2": -0.69, "RPBE": -0.59, "BEEF-vdW": -0.65, "r²SCAN+rVV10": -0.65, "range": "0.10 eV, 16% of their mean size", "signs": "agree"}, "in_rev-vdW-DF2": {"move_off_the_site_Å": 0.2, "height_over_the_clean_face's_outermost_atoms_Å": -0.71, "nearest_neighbours_Å": {"Si": [2.56, 2.62, 2.64, 2.7, 2.73, 2.74, 2.78, 2.81], "Ti": [3.01]}, "bader_charge_e": 1.42, "largest_move_of_a_film_atom_Å": 0.26, "it_and_its_neighbours_Å": "Al 0.00 0.00 -0.71; Si -0.53 -2.41 -0.03; Si 0.73 -1.91 -2.35; Si 1.43 2.06 0.12; Si -1.42 2.14 0.12; Si 1.52 0.53 -2.92; Si -1.37 0.54 -3.01; Si 2.77 -0.09 -0.61; Si -2.80 -0.15 -0.54; Ti 0.07 2.57 -2.26"}}, {"site_under_the_outermost_atoms_Å": 2.8, "the_guest_lies": "in the site", "formation_energy_eV": {"rev-vdW-DF2": 2.86, "RPBE": 2.77, "BEEF-vdW": 2.89, "r²SCAN+rVV10": 3.07, "range": "0.30 eV, 10% of their mean size", "signs": "agree"}, "energy_over_that_at_4.6_Å_eV": {"rev-vdW-DF2": 0.17, "RPBE": 0.2, "BEEF-vdW": 0.22, "r²SCAN+rVV10": 0.23, "range": "0.06 eV, 29% of their mean size", "signs": "agree"}, "in_rev-vdW-DF2": {"move_off_the_site_Å": 0.03, "height_over_the_clean_face's_outermost_atoms_Å": -2.83, "nearest_neighbours_Å": {"Si": [2.6, 2.61, 2.62, 2.63, 2.82, 2.83, 2.84, 2.92, 2.94, 3.06], "Ti": [3.06, 3.1]}, "bader_charge_e": 1.49, "largest_move_of_a_film_atom_Å": 0.34, "it_and_its_neighbours_Å": "Al 0.00 0.00 -2.83; Si -1.48 2.08 -2.34; Si 0.65 -1.73 -4.68; Si -0.70 -2.42 -2.12; Si 1.46 2.08 -2.17; Si 2.82 0.01 -2.88; Si -2.82 -0.01 -2.80; Si 1.40 0.71 -5.19; Si -1.46 0.69 -5.26; Si 1.50 -0.68 -0.40; Ti -0.04 1.41 -0.11; Si -1.55 -0.62 -0.26; Ti 2.00 -2.32 -2.32"}}, {"site_under_the_outermost_atoms_Å": 4.6, "the_guest_lies": "in the site", "formation_energy_eV": {"rev-vdW-DF2": 2.68, "RPBE": 2.58, "BEEF-vdW": 2.66, "r²SCAN+rVV10": 2.84, "range": "0.26 eV, 10% of their mean size", "signs": "agree"}, "in_rev-vdW-DF2": {"move_off_the_site_Å": 0.03, "height_over_the_clean_face's_outermost_atoms_Å": -4.57, "nearest_neighbours_Å": {"Si": [2.59, 2.6, 2.6, 2.6, 2.82, 2.83, 2.85, 2.88, 2.95, 3.01]}, "bader_charge_e": 1.49, "largest_move_of_a_film_atom_Å": 0.19, "it_and_its_neighbours_Å": "Al 0.00 0.00 -4.57; Si 0.69 2.41 -5.23; Si -0.67 1.76 -2.78; Si -1.41 -2.09 -5.21; Si 1.43 -2.11 -5.12; Si -2.82 0.02 -4.57; Si 2.83 0.02 -4.57; Si -1.45 -0.71 -2.22; Si 1.45 0.62 -6.99; Si -1.46 0.66 -7.05; Si 1.50 -0.69 -2.06"}}], "run_times": ["rev-vdW-DF2 single points on a crystal at several volumes in VASP, 3 runs (1 to 6 atoms): 364 to 784 s each on 16 vCPUs (AMD EPYC).", "RPBE single points on a crystal at several volumes in VASP, 3 runs (1 to 6 atoms): 19 to 281 s each on 16 vCPUs (AMD EPYC).", "BEEF-vdW single points on a crystal at several volumes in VASP, 3 runs (1 to 6 atoms): 347 to 917 s each on 16 vCPUs (AMD EPYC).", "r²SCAN+rVV10 single points on a crystal at several volumes in VASP, 3 runs (1 to 6 atoms): 100 to 1,004 s each on 16 vCPUs (AMD EPYC).", "a search with the learned potential PET-MAD, 5 runs (60 atoms): 41 to 82 s each on 16 vCPUs (AMD EPYC, Intel Xeon).", "rev-vdW-DF2 relaxation of a slab in VASP, with the learned potential PET-MAD choosing the steps, 6 runs (60 atoms): 517 to 1,246 s each on 16 vCPUs (AMD EPYC, Intel Xeon).", "rev-vdW-DF2 single point on a slab in VASP, with Bader's charges by critic2, 5 runs (60 atoms): 597 to 2,605 s each on 16 vCPUs (AMD EPYC, Intel Xeon).", "RPBE, BEEF-vdW and r²SCAN+rVV10 single points on a slab in VASP, 5 runs (60 atoms): 2,307 to 6,234 s each on 16 vCPUs (AMD EPYC).", "rev-vdW-DF2 test for spin in VASP, 5 runs (60 atoms): 1,108 to 5,608 s each on 16 vCPUs (AMD EPYC, Intel Xeon)."]}